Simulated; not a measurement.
{"formula": "Ba3PtO6", "space_group": "C2/m", "property": "orbital make-up of the electronic states", "method": {"name": "r²SCAN, with Löwdin's projections of the states", "program": "our DFT code", "known_error": "In our tests on 61 crystals, our DFT code and VASP agreed within 0.05 eV on a centre and 1 point on a share nine times in ten, but another choice of orbitals often changes a share by 10 to 60% of itself, and typically moves a centre by 0.1 eV, or by 0.3 for an early metal's d and 0.7 for a metal's p."}, "notes": ["Our DFT code projects the states on free atoms' orbitals, made orthogonal by Löwdin's method, and our own script averages over energy, so counts and shares are approximate.", "A shell's centre is the mean energy of the middle 80% of its filled states, over all its element's atoms, and its marks are the means around their 10% and 90% points. Its count includes its share of the bonds, so a formally empty shell has one too.", "What a shell has below the lowest energy that is counted, as in the 2s bands of N, O and F, is left out, so its count can be short.", "Energies are from the Fermi level, and states are counted down to −12 eV, or −17 for Ba 5p. A shell may have gaps between its marks, so its centre is a mean and needn't be a level. Weight in a distant band can pull a mark far out, and the centre too.", "Densities of states are of both spins, and are converged to about 5%, except beside narrow peaks and in dips. Those at the Fermi level are averaged over about 0.1 eV, so beside a steep edge they take in its tail.", "The rest of the states lies in shells that aren't named, such as most elements' outer s, or in no orbital, as between the atoms. Most metals' empty p shells aren't projected on, so their neighbours' counts and shares take in part of that weight.", "The empty d shell of Ba is projected on for the shares, and not for the counts.", "The d shell of Ba is wide enough to take in part of the neighbours' states, so its weight at the Fermi level can be too high.", "These states are calculated without spin–orbit coupling, which would split Ba 5p and Pt 5d.", "The remaining notes are on the crystal's structure and ground state.", "The ground state's two gaps alone don't show whether spin–orbit coupling has inverted the bands.", "Without a U, r²SCAN can turn an insulating oxide or halide with moments into a metal.", "The magnetic orders were compared without spin–orbit coupling, which is strong on Pt, and can change which is lowest.", "r²SCAN can give a metal moments that are too large, or that the real one lacks, and can choose the wrong order."], "caution": "The crystal's structure or ground state is in some doubt; see the notes after the results.", "values": {"filled_shells": {"Ba 5p": {"electrons_per_atom": 5.8, "centre_eV": -11.36, "lower_mark_eV": -11.8, "upper_mark_eV": -10.0}, "Pt 5d": {"electrons_per_atom": 7.1, "centre_eV": -5.18, "lower_mark_eV": -6.2, "upper_mark_eV": -0.6}, "O 2p": {"electrons_per_atom": 5.1, "centre_eV": -2.33, "lower_mark_eV": -5.7, "upper_mark_eV": -0.8}}, "states_at_the_fermi_level_per_eV_per_atom": 0.43, "mean_states_per_eV_per_atom_in_ranges_from_the_fermi_level": {"−1.5 to 0 eV": 0.82, "−0.3 to 0 eV": 0.29, "0 to 0.3 eV": 0.61, "0 to 1.5 eV": 0.13}, "shares_at_the_fermi_level_percent": {"O 2p": 55, "Pt 5d": 35, "Ba 5d": 7, "the rest": 4}, "states_at_the_fermi_level_per_eV_per_atom_of_its_element": {"Ba 5d": 0.097, "Pt 5d": 1.49, "O 2p": 0.39}}, "structure": {"cell": {"a": 10.468, "b": 6.074, "c": 6.35, "beta": 123.38}, "sites": [["Ba", "2a", 0, 0, 0], ["Ba", "4i", 0.2395, 0, 0.7247], ["Pt", "2d", 0, 0.5, 0.5], ["O", "4i", 0.2915, 0, 0.2058], ["O", "8j", 0.0535, 0.2724, 0.3421]], "relaxed_in": "r²SCAN", "starting_structure": "a calculated one from the Alexandria database"}, "ground_state": {"method": "r²SCAN", "program": "our DFT code", "energy_above_hull_meV_per_atom": 61, "magnetic_order": "ferromagnetic"}, "notes_on_the_results": {"notes": ["Within 1.5 eV of the Fermi level the density of states, per eV and atom and averaged over about 0.1 eV, is highest (1.58) at −1.40 eV. It stays above half of that from −2.12 to −1.12 eV, which reaches beyond those 1.5 eV. Within 1.5 eV of the Fermi level it is lowest (0.000) at the upper end of that range.", "The remaining notes are on the crystal's structure and ground state.", "The crystal's relaxation began in space group P2_1/c with 20 atoms in the primitive cell, and ended within 0.03 Å of the higher symmetry of space group C2/m.", "By the formula's charges, its Pt has four 5d electrons, and in an octahedron spin–orbit coupling usually leaves such an ion with no moment (J = 0). So the real crystal may well have no moments on Pt, and no order of them. In our tests K₂OsBr₆ and Ba₂YIrO₆ kept their moments even with the coupling, though both are really non-magnetic (Warzanowski et al., doi:10.1103/PhysRevB.108.125120, 2023; and Hammerath et al., arXiv:1707.06027, 2017)."]}, "run_times": {"this_property": ["Our DFT code, r²SCAN single point with density of states, 2 runs (20 atoms, 144 k-points, 968-point k-mesh for the density of states, spin-polarised): 3.0 to 3.1 min each on 16 vCPUs (AMD EPYC).", "Of these, the runs added for the analysis of the shells (methods run: r²SCAN) used 47 vCPU-minutes.", "Of these, the runs added for the analysis of the Fermi level (methods run: r²SCAN) used 49 vCPU-minutes.", "A calculation may also rest on runs that weren't added for it."]}}